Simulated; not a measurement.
{"formula": "K5CdF8", "space_group": "I-4", "property": "relaxed structure and formation energy", "method": {"name": "r²SCAN", "program": "dft", "known_error": "On oxides and halides in our tests, it missed measured formation enthalpies by 0.07 eV per atom and volumes by 1% on average. Its competing phases and elements may have used any of our builds. Put on one zero, their energies agreed within 0.13 meV per atom in nine of ten, but about one magnetic run in fifty ended in another state."}, "notes": ["A learned potential took the relaxation's first steps, and DFT finished it. No distortion of lower symmetry was looked for, except any that an order of spins or orbitals brings, so the crystal may be unstable against one.", "The hull is built from a list of measured and predicted phases of these elements, in the same method. Most of those were relaxed by a learned potential and then loosely by DFT, which in a few left the potential's cell as it was.", "The states at the Fermi level are averaged over about 0.1 eV.", "A label such as K1 counts that element's sites, in the structure's order.", "The formation energy is relative to bcc K, hcp Cd and F₂ molecules.", "Our list of phases has no other structure of this formula, so none was compared.", "r²SCAN can give a metal moments that are too large, or that the real one lacks, and can choose the wrong order."], "caution": "Some of these results are doubtful; see the notes after them.", "values": {"formation_energy_eV_per_atom": -2.617, "energy_above_hull_meV_per_atom": 43, "cohesive_energy_eV_per_atom": 3.5, "band_gap_eV": 0.0, "states_at_fermi_level_per_eV_per_atom": 0.77, "unenhanced_sommerfeld_coefficient_mJ_per_K2_per_mol_of_atoms": 1.81, "density_g_per_cm3": 3.43, "volume_Å3_per_atom": 15.9, "magnetic_order": "ferromagnetic", "kind_of_order_is_decided_in_this_method": false, "net_moment_μB_per_formula_unit": 1.0, "dimensions_of_bonding": 3, "is_polar": false, "nearest_neighbours_Å": {"Cd–F": 2.3, "K–F": 2.58}, "neighbours": {"K1": "8 F (4 at 2.68 and 4 at 2.85 Å)", "K2": "8 F at 2.58 to 2.84 Å", "Cd": "8 F (4 at 2.30 and 4 at 2.48 Å)", "F1": "1 Cd at 2.48 Å and 5 K at 2.58 to 2.81 Å", "F2": "1 Cd at 2.30 Å and 5 K at 2.58 to 2.85 Å"}, "shortest_distances_of_other_pairs_Å": {"K–K": 3.49, "K–Cd": 3.55}, "lowest_mixture_of_other_formulas": [{"formula": "K2CdF4", "space_group": "Pbam", "share_of_atoms": 0.5, "formation_energy_eV_per_atom": -2.77, "structure_is_by_analogy": true}, {"formula": "KF", "space_group": "Fm-3m", "share_of_atoms": 0.286, "formation_energy_eV_per_atom": -2.929, "structure_is_from": "the Materials Project"}, {"formula": "KF2", "space_group": "I4/mmm", "share_of_atoms": 0.214, "formation_energy_eV_per_atom": -2.048, "structure_is_from": "our own calculations"}], "energy_above_that_mixture_meV_per_atom": 43}, "structure": {"cell": {"a": 7.589, "c": 7.732}, "sites": [["K", "2a", 0, 0, 0], ["K", "8g", 0.1173, 0.2413, 0.6339], ["Cd", "2c", 0, 0.5, 0.25], ["F", "8g", 0.0618, 0.3468, 0.9731], ["F", "8g", 0.0771, 0.2108, 0.2961]], "relaxed_in": "r²SCAN", "before_relaxation": {"source": "a calculated one from the Alexandria database", "space_group": "I-4", "cell": {"a": 7.776, "c": 7.892}, "sites": [["K", "2a", 0, 0, 0], ["K", "8g", 0.1217, 0.2451, 0.631], ["Cd", "2c", 0, 0.5, 0.25], ["F", "8g", 0.0634, 0.3437, 0.9677], ["F", "8g", 0.0707, 0.2144, 0.295]]}}, "notes_on_the_results": {"notes": ["The magnetic order is undecided, since the lowest states are too close to rank with confidence.", "Its Fermi level lies less than 0.1 eV below a gap of about 5.9 eV, with 1 hole between them for every 14 atoms. The crystal's carriers and moments are those of holes in its anions' p bands. A functional without exact exchange spreads such holes too far, and so can a hybrid on the same symmetric structure. A real crystal would probably trap them, on single anions or in bonds between two, and not be a magnetic metal."]}, "run_times": {"relaxation_and_ground_state": ["The learned potential PET-MAD, first guess at the structure, which DFT may not use (14 atoms): 20 s on 4 vCPUs (AMD EPYC).", "r²SCAN single point, 4 runs (14 atoms): from 18 s (96 k-points, light settings) to 37 s (45 k-points, spin-polarised) on 4 vCPUs (Intel Xeon), summing to 2.0 min.", "r²SCAN single point, 9 runs (spin-polarised): from 13 s (14 atoms, 96 k-points, light settings) to 86 s (14 atoms, 500 k-points) on 16 vCPUs (Intel Xeon), summing to 5.2 min.", "r²SCAN relaxation (14 atoms, 192 k-points, spin-polarised, 7 steps): 30 s on 16 vCPUs (Intel Xeon).", "r²SCAN single point with band energies, 2 runs (14 atoms, 500 k-points, spin-polarised): 30 s (bands at 7 k-points) and 70 s (bands at 125 k-points) on 16 vCPUs (Intel Xeon).", "Together these used 2.1 vCPU-hours."]}}